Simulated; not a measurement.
{"formula": "LiAg2Cl4", "space_group": "Imma", "property": "orbital make-up of the electronic states", "method": {"name": "r²SCAN, with Löwdin's projections of the states", "program": "our DFT code", "known_error": "In our tests on 61 crystals, our DFT code and VASP agreed within 0.05 eV on a centre and 1 point on a share nine times in ten, but another choice of orbitals often changes a share by 10 to 60% of itself, and typically moves a centre by 0.1 eV, or by 0.3 for an early metal's d and 0.7 for a metal's p."}, "notes": ["Our DFT code projects the states on free atoms' orbitals, made orthogonal by Löwdin's method, and our own script averages over energy, so counts and shares are approximate.", "A shell's centre is the mean energy of the middle 80% of its filled states, over all its element's atoms, and its marks are the means around their 10% and 90% points. Its count includes its share of the bonds, so a formally empty shell has one too.", "Energies are from the valence-band top, and states are counted down to −12 eV, or −17 for Cl 3p. A shell may have gaps between its marks, so its centre is a mean and needn't be a level. Weight in a distant band can pull a mark far out, and the centre too.", "The shares of the highest filled and the lowest empty state are means over any states that are degenerate with them. Those within 0.3 eV can differ, since a flatter band nearby can outweigh that state.", "The rest of the states lies in shells that aren't named, such as most elements' outer s, or in no orbital, as between the atoms. Most metals' empty p shells aren't projected on, so their neighbours' counts and shares take in part of that weight.", "The remaining notes are on the crystal's structure and ground state.", "r²SCAN can choose the wrong magnetic order, or give one to a crystal that really has none."], "caution": "The crystal's structure or ground state is in some doubt; see the notes after the results.", "structure": {"cell": {"a": 7.9, "b": 8.124, "c": 9.798}, "sites": [["Li", "4c", 0.25, 0.25, 0.25], ["Ag", "4a", 0, 0, 0], ["Ag", "4e", 0, 0.25, 0.6454], ["Cl", "8h", 0, 0.0347, 0.2495], ["Cl", "8i", 0.228, 0.25, -0.0037]], "relaxed_in": "r²SCAN", "starting_structure": "a calculated one from the Alexandria database"}, "values": {"filled_shells": {"Ag 4d": {"electrons_per_atom": 9.7, "centre_eV": -2.53, "lower_mark_eV": -4.2, "upper_mark_eV": -0.7}, "Cl 3p": {"electrons_per_atom": 5.6, "centre_eV": -2.63, "lower_mark_eV": -4.3, "upper_mark_eV": -0.7}}, "shares_within_0.3_eV_of_the_valence_band_top_percent": {"Cl 3p": 59, "Ag 4d": 40, "the rest": 1}, "shares_within_0.3_eV_of_the_conduction_band_bottom_percent": {"Cl 3p": 58, "Ag 4d": 40, "the rest": 2}, "shares_of_the_highest_filled_state_percent": {"Cl 3p": 61, "Ag 4d": 38, "the rest": 1}, "shares_of_the_lowest_empty_state_percent": {"Cl 3p": 50, "Ag 4d": 43, "the rest": 7}}, "ground_state": {"method": "r²SCAN", "program": "our DFT code", "energy_above_hull_meV_per_atom": 31, "magnetic_order": "antiferromagnetic"}, "notes_on_the_results": {"notes": ["The remaining notes are on the crystal's structure and ground state.", "Without a U, the gap in r²SCAN of a compound with moments on an open d shell can be several times too narrow."]}, "run_times": {"this_property": ["Our DFT code, r²SCAN single point with density of states (28 atoms, 48 k-points, 294-point k-mesh for the density of states, spin-polarised): 34 s on 16 vCPUs (AMD EPYC)."]}}